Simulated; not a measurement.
{"formula": "CuSbS2", "space_group": "Pnma", "property": "point defect", "of": {"defect": "interstitial S"}, "method": {"name": "HSE06 supercell at one k-point, with the atoms held where r²SCAN+rVV10 left them after a search in PBEsol, and corrected for its size", "program": "VASP 6.6.1, with our DFT code for the band gap and the permittivities, and pydefect 0.10.1 for the correction", "known_error": "This sort of defect wasn't checked systematically, but donors' levels deeper than 0.1 eV were 0.3 eV from measured ones on average, and anion vacancies' 0.5 eV."}, "notes": ["Charges from +2 to −2 were calculated, in a supercell of 64 atoms whose images lie 9.7 Å apart. There, at one mean-value k-point, away from Γ, VASP relaxed 16 defect structures with PBEsol, and then, with r²SCAN+rVV10, the best at each charge that the defect held. A relaxation stops, often at its first step in the second functional, once it is predicted to gain under 4 meV more in the first or 8 meV in the second, and that gain is counted. One that runs out of steps may have up to 50 meV left. The size correction (after Kumagai and Oba) uses a static permittivity of 15 to 38 by axis.", "Each charge's spin was chosen in PBEsol, at a k-point that splits degenerate levels, so a higher one may be the true one. Only its likeliest places were calculated, so a lower one may have been missed. Only the nearest neighbours are listed, so longer bonds may be left out.", "The remaining notes are on the crystal's structure and ground state.", "r²SCAN+rVV10 puts Cu's and Ag's filled d levels too high, so such a compound's gap is typically 0.6 to 1.1 eV too narrow, and can close."], "caution": "Some of these results are doubtful; see the notes after them.", "values": {"host_band_gap_eV": 1.62, "stable_charges": [0, -2], "further_charges_may_be_stable": true, "transition_levels": [{"charges": "0/-2", "above_valence_band_eV": 1.02, "below_conduction_band_eV": 0.6}]}, "structure": {"cell": {"a": 6.045, "b": 3.772, "c": 14.41}, "sites": [["Cu", "4c", 0.2458, 0.25, 0.1736], ["Sb", "4c", 0.2738, 0.25, 0.9364], ["S", "4c", 0.1216, 0.25, 0.3224], ["S", "4c", 0.378, 0.25, 0.5986]], "relaxed_in": "r²SCAN+rVV10", "starting_structure": "a measured one from the Crystallography Open Database"}, "ground_state": {"method": "r²SCAN+rVV10", "program": "our DFT code", "energy_above_hull_meV_per_atom": 2, "magnetic_order": "none"}, "notes_on_the_results": {"notes": ["VASP then ran HSE06 on five of the defect's structures and on the perfect cell, with the atoms held. Those are the states that were stable in r²SCAN or might become so, and the hybrid hasn't tested any other charge. The valence-band top is the perfect cell's highest level, moved by r²SCAN's step from its k-point to the true top, and the gap of 1.6 eV is HSE06's by our DFT code. These values leave out spin–orbit coupling, which hardly changes the ground state's gap.", "A charge of +1 isn't counted, since its last carriers may belong to the host, and stay near the defect only in so small a cell. But it may be a real state of the defect.", "As the Fermi level rises through the gap, the defect's charge seems to go from +1 to 0, then −2. (+1/0) isn't settled, and came out 0.11 eV above the valence-band top and 1.50 eV below the conduction-band bottom. (0/−2) lies 1.02 eV above the valence-band top and 0.60 eV below the conduction-band bottom. It takes more than one electron at once (negative U), and there the charge −1 lies 0.30 eV higher.", "Counting from the valence-band top, the study from r²SCAN+rVV10's energies, in the same gap, has (0/−2) at 1.03 eV.", "At a charge of −2, it has 2 Cu at 2.28 Å, 1 Sb at 2.40 Å and 1 S at 2.72 Å, and 3 S atoms have moved 0.6 to 0.7 Å away from it. At a charge of 0, it has 1 S at 2.02 Å and 1 Cu at 2.24 Å, and one S atom has moved 1.1 Å away from it. At a charge of +1, with one unpaired electron and 40% of the atoms' spin on one Cu and one S, it has 1 S at 2.01 Å, and one S atom has moved 0.9 Å away from it.", "The remaining notes are on the crystal's structure and ground state.", "Learned potentials relaxed some other structures of this formula and put them higher, and DFT didn't calculate them, so one may still be lower."]}, "run_times": {"this_property": ["Our DFT code, r²SCAN single point, 2 runs (16 atoms): 13 s (30 k-points) and 25 s (120 k-points) on 4 vCPUs (Intel Xeon).", "Our DFT code, r²SCAN single point with band energies (16 atoms, 30 k-points, bands at 56 k-points): 8 s on 16 vCPUs (AMD EPYC).", "Our DFT code, r²SCAN single point with band energies, 5 runs (16 atoms): from 12 s (30 k-points, bands at 15 k-points) to 23 s (30 k-points, bands at 29 k-points) on 4 vCPUs, summing to 89 s.", "Our DFT code, HSE06 single point with band energies (16 atoms, 64 k-points, bands at 4 k-points): 4.4 min on 16 vCPUs (AMD EPYC).", "Our DFT code, r²SCAN DFPT Γ-point phonons, permittivity and Born charges with their ground state (16 atoms, 80 k-points, further k-points of its own for the field's response): 1.9 min on 16 vCPUs (AMD EPYC).", "pydefect, finite-size charge corrections, 19 runs: 2 to 3 s each on 4 vCPUs, summing to 52 s.", "Its runs, timed or not, include those on the perfect crystal, and the semilocal search for the defect's structures."]}}